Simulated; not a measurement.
{"formula": "ZrTiCo2", "space_group": "Cmcm", "property": "magnetic ground state among collinear orders", "method": {"name": "r²SCAN", "program": "dft", "known_error": "On metals of V to Ni other than oxides and halides in our tests, it told rightly whether a magnet has a net moment or is an antiferromagnet in 82 of 96, made strong magnets' net moments 14% too large on average, and gave moments to 13 of 22 that have no magnetic order. Its competing phases and elements may have used any of our builds. Put on one zero, their energies agreed within 0.13 meV per atom in nine of ten, but about one magnetic run in fifty ended in another state."}, "notes": ["The moments are spins alone, and a site's is that within a sphere whose radius is about 0.4 of its atom's shortest bond.", "The polarisation is averaged over about 0.1 eV.", "Moments that are too large can reverse the polarisation's sign, as they do in iron.", "r²SCAN puts the magnetic metals Cr, Fe and Co too low in energy beside many of their compounds, so one that has been made can seem unstable, most of all where that element is among its competing phases.", "In our tests r²SCAN made most magnetic metals' net moments too large, a few by over half. A weak moment can be several times too large, and even a large one may not be real."], "caution": "Some of these results are doubtful; see the notes after them.", "values": {"magnetic_order": "ferromagnetic", "kind_of_order_is_decided_in_this_method": true, "net_moment_μB_per_formula_unit": 1.89, "magnetisation_T": 0.37, "site_moments_μB": {"Zr": -0.18, "Ti": -0.3, "Co": 1.46}, "spin_polarisation_at_fermi_level_percent": 57, "list_of_orders": [{"order": "parallel spins", "energy_meV_per_magnetic_atom": 0}, {"order": "spins opposed in none of the Co–Co pairs at 2.98 Å, all at 3.05 Å, none at 3.15 Å and all at 4.41 Å", "energy_meV_per_magnetic_atom": 62}, {"order": "spins opposed in all of the Co–Co pairs at 2.98 Å, none at 3.05 Å, half at 3.15 Å and half at 4.41 Å", "energy_meV_per_magnetic_atom": 67}, {"order": "spins opposed in none of the Co–Co pairs at 2.98 Å, half at 3.05 Å, half at 3.15 Å and all at 4.41 Å", "energy_meV_per_magnetic_atom": 74}]}, "structure": {"cell": {"a": 6.225, "b": 8.822, "c": 4.364}, "sites": [["Zr", "4c", 0, 0.1306, 0.25], ["Ti", "4c", 0, 0.6189, 0.25], ["Co", "8g", 0.2388, 0.3789, 0.25]], "relaxed_in": "r²SCAN", "starting_structure": "a calculated one from the Alexandria database"}, "ground_state": {"method": "r²SCAN", "program": "dft", "energy_above_hull_meV_per_atom": 37}, "notes_on_the_results": {"notes": ["By their coarse meshes of k-points, the list's energies can be several meV off.", "The crystal's relaxation moved far from the starting structure.", "The crystal's relaxation began in space group P2_1/m with 8 atoms in the primitive cell, and ended within 0.03 Å of the higher symmetry of space group Cmcm.", "The opposed moments on Ti are too small to count in the order's name, and over 0.5 μB they would make it ferrimagnetic.", "This is the lowest state found from 19 collinear starts. The list's distances and energies, per Co, are from rougher runs with fewer k-points, on the structure relaxed from parallel spins. With the two compared states relaxed and with the full k-points, the best other state of short period (spins opposed in none of the pairs at 2.98 Å, half at 3.05 Å, half at 3.15 Å and all at 4.41 Å) lies 74 meV per Co higher. An order that turns over less often, as with two layers up and two down, or unevenly, as with one spin in four, lies closer to parallel spins, at +48 meV per Co with the full k-points, but isn't counted as the best other state. At least one more order whose period is longer than the shortest in its direction lies closer too, and isn't counted either. The list leaves out further states, from +74 up."]}}